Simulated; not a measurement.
{"formula": "CdS", "space_group": "F-43m", "property": "Seebeck coefficient against doping and temperature", "of": {"carriers": "holes"}, "method": {"name": "Boltzmann equation at a constant relaxation time, on HSE06's bands with spin–orbit coupling, as our own script fitted them to its levels and r²SCAN's", "program": "The DFT code and BoltzTraP2 26.3.1", "known_error": "In our only tests with gaps over 1 eV in r²SCAN, on three oxides and TiCoSb, whose gaps reach 2.2 eV, it fell short of all 14 measured coefficients, typically by a third."}, "notes": ["BoltzTraP2 interpolated the bands from 98 k-points that symmetry leaves distinct, and misses further points near the edges by about 1 meV.", "Each mass is that of one parabolic band with as many holes and the same conductivity or Seebeck coefficient.", "While one sign of carrier conducts, the coefficient depends on how the relaxation time changes with energy, and not on its length. The second set of values has scattering in proportion to the density of states, which in doped crystals missed measurements by more, nearly always falling short, and sometimes had the wrong sign.", "Doping only moves the Fermi level in the static crystal's bands, which is crude at 10²¹ per cm³. Phonon drag and polarons are left out, and whether the crystal can be so doped or so heated isn't calculated.", "The remaining notes are on the crystal's structure and ground state.", "The gap in r²SCAN is typically 20 to 30% too narrow, by our tests."], "caution": "Some of these results are doubtful; see the notes after them.", "values": {"net_doping_per_cm3": [1e+18, 1e+19, 1e+20, 1e+21], "seebeck_coefficient_microvolt_per_K": {"300 K": [577, 380, 200, 67], "600 K": [684, 486, 292, 122], "900 K": [741, 543, 346, 164]}, "seebeck_coefficient_with_scattering_by_density_of_states_microvolt_per_K": {"300 K": [496, 302, 135, 44], "600 K": [614, 417, 229, 83], "900 K": [677, 479, 286, 117]}, "conductivity_over_relaxation_time_1e18_per_ohm_m_s": {"300 K": [0.031, 0.31, 3.1, 32], "600 K": [0.031, 0.31, 3.1, 31], "900 K": [0.031, 0.31, 3.1, 31]}, "fermi_level_below_the_valence_band_top_eV": {"300 K": [-0.1, -0.04, 0.03, 0.18], "600 K": [-0.27, -0.15, -0.02, 0.16], "900 K": [-0.46, -0.28, -0.09, 0.14]}, "conductivity_mass_in_electron_masses": {"300 K": [0.9, 0.9, 0.9, 0.89], "600 K": [0.9, 0.9, 0.9, 0.9], "900 K": [0.9, 0.9, 0.9, 0.91]}, "seebeck_mass_in_electron_masses": {"300 K": [1.9, 1.9, 2.1, 2.3], "600 K": [2.2, 2.2, 2.2, 2.3], "900 K": [2.3, 2.3, 2.3, 2.3]}, "highest_power_factor_over_relaxation_time_1e10_W_per_m_K2_s": {"300 K": 16, "600 K": 47, "900 K": 83}, "doping_at_that_power_factor_per_cm3": {"300 K": 4e+20, "600 K": 9e+20, "900 K": 1e+21}, "seebeck_coefficient_at_that_power_factor_microvolt_per_K": {"300 K": 109, "600 K": 126, "900 K": 164}, "gap_of_these_bands_eV": 2.09}, "structure": {"cell": {"a": 5.878}, "sites": [["Cd", "4a", 0, 0, 0], ["S", "4c", 0.25, 0.25, 0.25]], "relaxed_in": "r²SCAN", "starting_structure": "a measured one from the Crystallography Open Database"}, "ground_state": {"method": "r²SCAN", "program": "dft", "energy_above_hull_meV_per_atom": 0, "magnetic_order": "none"}, "notes_on_the_results": {"notes": ["The bands are r²SCAN's, corrected by a fit to HSE06's own levels at 58 k-points. Near the edges the fit misses a point that is left out of it by about 3 meV, on average.", "The bands have a gap of 2.09 eV, against a gap of 1.53 eV in r²SCAN with spin–orbit coupling.", "Within 0.3 eV of their top, the valence bands have maxima at Γ (one valley, shared by 2 bands) and at Γ (one valley, 0.06 eV lower).", "The highest power factor is sought among the dopings of 10¹⁷ to 10²¹ per cm³ that give the coefficient the carriers' own sign, and leave the Fermi level within 0.5 eV of the gap. At 900 K it is still rising at one of those limits."]}, "run_times": {"this_property": ["r²SCAN+SOC single point with band energies, 5 runs (2 atoms, 6×6×6 k-mesh): from 3 s (bands at 10 k-points) to 6 s (bands at 35 k-points) on 4 vCPUs (AMD EPYC), summing to 24 s.", "Gaussian-process model of a hybrid's correction to the bands, 3 runs: 1 to 2 s each on 4 vCPUs (AMD EPYC), summing to 4 s.", "HSE06+SOC single point with band energies, 2 runs (2 atoms, 5×5×5 k-mesh, light settings): 55 s (bands at 20 k-points) and 70 s (bands at 28 k-points) on 16 vCPUs (AMD EPYC).", "BoltzTraP2, band interpolation and Boltzmann transport (2 atoms, 8 bands, 98 irreducible k-points): 21 s on 4 vCPUs (AMD EPYC).", "BoltzTraP2, band interpolation and search for valleys (2 atoms, 8 bands, 98 irreducible k-points): 38 s on 4 vCPUs (AMD EPYC).", "Together these used 39 vCPU-minutes."]}}